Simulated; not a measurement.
{"formula": "AgMgGaSe3", "space_group": "Cm", "property": "point defect", "of": {"defect": "Li on Mg's site"}, "method": {"name": "r²SCAN+rVV10 supercell at one k-point, searched from several starting structures in PBEsol, corrected for its size, and set against HSE06's band edges", "program": "VASP 6.6.1, with our DFT code for the band edges and the permittivity, and pydefect 0.10.1 for the correction", "known_error": "Twenty-four acceptors' levels were 0.26 eV from measured ones on average, and mostly too deep; formation energies were 0.5 eV off for Schottky and Frenkel pairs, nearly all in halides, and a like calculation of neutral oxygen vacancies was 0.8 eV off."}, "notes": ["Charges from +1 to −1 were calculated, in a supercell of 48 atoms whose images lie 10.1 Å apart. There, at one mean-value k-point, away from Γ, VASP relaxed eight defect structures with PBEsol, and then, with r²SCAN+rVV10, the best at each charge that the defect held. A relaxation stops, often at its first step in the second functional, once it is predicted to gain under 4 meV more in the first or 8 meV in the second, and that gain is counted. One that runs out of steps may have up to 50 meV left. The size correction (after Kumagai and Oba) uses a static permittivity of 8.3 to 9.9 by axis.", "Only the nearest neighbours are listed, so longer bonds may be left out.", "The remaining notes are on the crystal's structure and ground state.", "r²SCAN+rVV10 puts Cu's and Ag's filled d levels too high, so such a compound's gap is typically 0.6 to 1.1 eV too narrow, and can close."], "caution": "Some of these results are doubtful; see the notes after them.", "values": {"host_band_gap_eV": 1.3, "stable_charges": [0, -1], "further_charges_may_be_stable": true, "transition_levels": [{"charges": "0/-1", "above_valence_band_eV": null, "below_conduction_band_eV": null}], "formation_energy_with_fermi_level_at_valence_band_top_eV": {"0": null, "-1": 0.64}, "formation_energy_with_fermi_level_in_mid_gap_eV": -0.01, "growth_for_these_energies": {"favours_the_defect": "most", "chemical_potentials_from_elements_at_0_K_eV": {"Li": -2.27, "Mg": -2.88}, "in_equilibrium_with": ["the phases into which the crystal would decompose, in its place", "solid MgSe from the Materials Project", "solid AgGaSe₂ from the Materials Project", "solid MgSe₂ from the Materials Project", "solid Ag₉GaSe₆ from the Materials Project", "solid LiAgGa₂Se₄ from OQMD"]}}, "structure": {"cell": {"a": 13.7, "b": 4.051, "c": 6.013, "beta": 115.65}, "sites": [["Ag", "2a", 0, 0, 0], ["Mg", "2a", 0.3271, 0, 0.3167], ["Ga", "2a", 0.6588, 0, 0.6695], ["Se", "2a", 0.1665, 0, 0.4377], ["Se", "2a", 0.4977, 0, 0.7179], ["Se", "2a", 0.8182, 0, 0.0538]], "relaxed_in": "r²SCAN+rVV10", "starting_structure": "a calculated one, made by putting other elements into a structure from the Materials Project or the Crystallography Open Database and relaxing it with the learned potential PET-OMat"}, "ground_state": {"method": "r²SCAN+rVV10", "program": "our DFT code", "energy_above_hull_meV_per_atom": 37, "magnetic_order": "none"}, "notes_on_the_results": {"notes": ["Aligned by the mean electrostatic potential, HSE06's valence-band top lies 0.36 eV below r²SCAN+rVV10's, and its conduction-band bottom 0.22 eV above r²SCAN+rVV10's, whose gap is 0.71 eV with the supercell's settings. Unless it is said below, a deep level stays put while those edges move, so its depth changes by that edge's shift.", "The level (0/−1) isn't settled: at a charge of 0, the search for a trapped hole found only one that has at most a quarter of its orbital on any one atom, and whose depth this method can't give. It isn't known whether the defect can turn positive.", "At a charge of −1, it has 4 Se at 2.46 to 2.52 Å, where Mg had 4 Se at 2.53 to 2.60 Å.", "These energies put the crystal 37 meV per atom above its competing phases of other formulas, so it is taken as level with them, which narrows the chemical potentials' range or fixes them.", "These further numbers aren't settled. By r²SCAN+rVV10's own states, at +1, 0 and −1, (0/−1) lies 0.16 eV inside the valence band. A carrier in a wide orbital is counted from its band edge there, and moves with it from r²SCAN to HSE06. The energy of a hole in a wide orbital depends on the cell. At its one k-point, the perfect crystal's highest filled level lies 0.37 eV below the valence-band top. At a charge of 0 the search for a trapped hole found one that is bound by 0.23 eV, but only 23% of it lies on its leading atom. The distortion that traps the hole costs 0.14 eV, so that its light would peak at 0.93 eV.", "These numbers aren't settled, and are only for information. With the Fermi level at the valence-band top, the formation energy came out at 0.49 eV or less at a charge of 0. A bound isn't a run's energy, but that of the next charge with a weakly bound carrier added.", "With the Fermi level at the valence-band top, the formation energy is 1.31 eV at a charge of +1. By these runs that charge is never stable, and in a larger cell the defect may not keep it.", "With the Fermi level less than 0.65 eV below the conduction-band bottom its energy is below zero, so it would form until it had pushed the Fermi level back."]}, "run_times": {"this_property": ["Our DFT code, r²SCAN single point, 2 runs (6 atoms): 11 s (64 k-points) and 38 s (243 k-points) on 4 vCPUs (Intel Xeon).", "Our DFT code, r²SCAN single point with band energies, 3 runs (6 atoms): from 9 s (135 k-points, bands at 4 k-points) to 66 s (144 k-points, bands at 283 k-points) on 4 vCPUs, summing to 85 s.", "Our DFT code, HSE06 single point with band energies (6 atoms, 135 k-points, bands at 2 k-points): 62 s on 16 vCPUs (AMD EPYC).", "Our DFT code, r²SCAN DFPT Γ-point phonons, permittivity and Born charges with their ground state (6 atoms, 144 k-points, further k-points of its own for the field's response): 1.7 min on 4 vCPUs (AMD EPYC 9R45).", "pydefect, finite-size charge corrections, 14 runs: 2 to 3 s each on 4 vCPUs (AMD EPYC), summing to 37 s.", "Its runs, timed or not, include those on the perfect crystal, and any on an element, but not those behind its hull of competing phases."]}}